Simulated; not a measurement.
{"formula": "Cd2Sb2O7", "space_group": "Fd-3m", "property": "electric field gradients and quadrupole couplings", "method": {"name": "r²SCAN", "program": "dft", "known_error": "In our tests on 74 crystals, 83 quadrupole couplings of various elements lay typically 10% from the measured ones, and within 25% four times in five, though small ones can be far off."}, "notes": ["The gradients are for atoms at rest. Vzz is the tensor's principal value of largest size. A coupling is the size of eQVzz/h, for the isotope's tabulated quadrupole moment Q (Stone, IAEA, INDC(NDS)-0833, 2021). A site's number counts its element's sites in the structure's order.", "Spin–orbit coupling is left out, which can move the gradients at and beside Sb. In our tests it moved some heavy elements' by next to nothing, and Bi's in Bi₂Se₃ by over half.", "The remaining notes are on the crystal's structure and ground state.", "The gap of an oxide of Zn, Cd, In or tetravalent Sn in r²SCAN is often half the real one."], "values": {"sites": {"Cd": {"Vzz_1e21_V_per_m2": -17.4, "asymmetry": 0.0}, "Sb": {"Vzz_1e21_V_per_m2": -1.23, "asymmetry": 0.0, "Vzz_axis": "along ⟨111⟩", "isotope": "121Sb", "quadrupole_coupling_size_MHz": 16.2, "highest_NQR_line_MHz": 4.85}, "O1": {"Vzz_1e21_V_per_m2": 0.0}, "O2": {"Vzz_1e21_V_per_m2": 10.3, "asymmetry": 0.62, "isotope": "17O", "quadrupole_coupling_size_MHz": 6.37, "highest_NQR_line_MHz": 1.79}}}, "structure": {"origin_choice": 2, "cell": {"a": 10.299}, "sites": [["Cd", "16c", 0, 0, 0], ["Sb", "16d", 0.5, 0.5, 0.5], ["O", "8a", 0.125, 0.125, 0.125], ["O", "48f", 0.4271, 0.125, 0.125]], "relaxed_in": "r²SCAN", "starting_structure": "a calculated one from the Materials Project"}, "ground_state": {"method": "r²SCAN", "program": "dft", "energy_above_hull_meV_per_atom": 0, "magnetic_order": "none"}, "notes_on_the_results": {"notes": ["Among the atoms of Sb, Vzz lies along 4 different directions.", "By Löwdin's projections, Sb's p orbital along the axis of Vzz holds 0.60 electrons, and the two across it 0.59 each on average. These counts move charge from anions to cations, so they compare only between sites with like neighbours, and to about 0.03 electron. In our tests an imbalance of under 0.2 electron followed the gradient poorly."]}, "run_times": {"this_property": ["r²SCAN single point with electric field gradients (22 atoms, 5×5×5 k-mesh): 10 s on 4 vCPUs (AMD EPYC).", "r²SCAN single point (22 atoms, 5×5×5 k-mesh): 12 s on 4 vCPUs (AMD EPYC).", "Together these used 88 vCPU-seconds."]}}